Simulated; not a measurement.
{"material": "Pm-3m ThTe(110) on Pm-3m HoRh(110)", "family": "joints between two conductors", "design": {"substrate": "HoRh", "film": "ThTe", "fit": 1}, "method": "One abrupt interface between two stoichiometric slabs in vacuum, at 0 K, with the film strained to the substrate. Indices are on the axes of each space group's standard setting. Each crystal was relaxed beforehand in r²SCAN+rVV10 in VASP. The learned potential PET-MAD ranked its faces and endings, and with D3 chose the arrangement, and but for magnetic metals and some other magnets set the film's thinning and inner displacements and each slab's far face, which DFT holds as they are. r²SCAN+rVV10 in our DFT code (PAW, 480 eV, dipole correction) relaxed up to 6 Å on each side of the interface, and the same atoms of each slab alone, for up to three pairs of endings. The values are those of the pair with the highest work of separation less the cost of its two cuts, which is the potential's less what the bare slabs gain in DFT.", "check_against_measurements": {"summary": "The works were compared with published values for 30 pairs. The 6 pairs of solid elements, whose values rest on estimated surface energies, were 0.27 J/m² off (root mean square), but the 24 of a metal on a carbide, nitride or boride, mostly measured as liquid drops and then raised by 28% (the median by which the solid metals' calculated surface energies exceed their liquids' measured surface tensions), were 1.3 J/m² too high on average, and their differences hardly beat predicting none (1.15 against 1.26 J/m²). The work functions of 41 faces, nearly all of elements, were 0.31 eV off, and 0.11 eV too low on average. Works between other compounds, and the distance, are unchecked. About a fifth of the library was added after this comparison: most of its magnets, ordered alloys and semimetals, every crystal of over 24 atoms, and those with Pr, Nd or a noble gas.", "properties": {"work of separation": {"bar": "missed, with an error in a change of 1.18 J/m², against a bar of 0.45 and 1.44 for predicting no change", "least_change_taken_as_resolved": "1.45 J/m²"}, "contact potential": {"bar": "missed, with an error in a change of 0.41 eV, against a bar of 0.30 and 0.82 for predicting no change", "least_change_taken_as_resolved": "0.45 eV"}}}, "known_limit": "Where our DFT code holds a lanthanide's 4f shell in the core, it uses pslibrary's PAW files with an added f projector. That projector was set by agreement with VASP, so a repeat in VASP isn't wholly independent.", "warnings": ["The 4f electrons of Ho are held in the core, as for a trivalent atom, by pslibrary's PAW files with an added f projector that was set by agreement with VASP.", "Nothing tests how far the two crystals would react in time, or whether this interface could be grown. Other faces, endings or oxygen contents can give very different values."], "substrate": {"formula": "HoRh", "space_group": "Pm-3m", "lattice_lengths_A": [3.374, 3.374, 3.374], "face": "(110)", "cells_in_the_ending": 1, "outer_planes_before_relaxing": "HoRh, HoRh at 2.4 Å", "on_the_relaxed_bare_face": "each element's outermost atom lies at a depth of 0.0 Å for Ho and 0.3 Å for Rh", "bare_work_function_eV": 3.77}, "film": {"formula": "ThTe", "space_group": "Pm-3m", "lattice_lengths_A": [3.852, 3.852, 3.852], "face": "(110)", "cells_in_the_ending": 1, "outer_planes_before_relaxing": "ThTe, ThTe at 2.7 Å", "on_the_relaxed_bare_face": "each element's outermost atom lies at a depth of 0.0 Å for Te and 0.3 Å for Th", "note": "The lattice lengths are the unstrained crystal's, and the bare levels the strained film's.", "bare_work_function_eV": 2.62}, "fit": "3 cells of ThTe(110) on 4 of HoRh(110), with [1-11] along [001], in 64.4 Å² and 70 atoms; the film is strained by +1.1% and +1.1% in the plane and −0.9% along its normal", "values": {"work_of_separation_J_per_m2": 2.16, "shortest_distance_across_A": 2.67, "contact_potential_eV": -1.15}, "standard_errors": {}, "definitions": {"work_of_separation_J_per_m2": "The energy to part the interface into two relaxed slabs, with the film still strained.", "shortest_distance_across_A": "The shortest distance between an atom of the substrate and one of the film.", "contact_potential_eV": "The film's work function less the substrate's, on the bare faces that join."}, "search": ["the learned potential PET-MAD, with D3's dispersion, relaxed 32 placings, and has a work of separation of 2.00 J/m² for this one", "HoRh ends, before relaxing and in one cell of its face, in HoRh, HoRh at 2.4 Å", "ThTe ends, before relaxing and in one cell of its face, in ThTe, ThTe at 2.7 Å", "the potential has no spin, and was given Y in place of Ho"], "other_endings": [], "bonding": "shortest distance across 2.67 Å (Th–Rh, the film's atom first); contacts within 1.17 times their covalent radii and 0.7 Å of both atoms' shortest: Th–Rh 9.3 per nm² at 2.67–2.90 Å, Te–Rh 3.1 per nm² at 2.69 Å, Te–Ho 6.2 per nm² at 3.21–3.38 Å, Th–Ho 3.1 per nm² at 3.42 Å", "structure": {"cell_A": [[6.748, 0.0, 0.0], [0.0, 9.544, 0.0], [0.0, 0.0, 38.4]], "symbols": "Ho Rh Ho Rh Ho Rh Ho Rh Ho Rh Ho Rh Ho Rh Ho Rh Ho Rh Ho Rh Ho Rh Ho Rh Ho Rh Ho Rh Ho Rh Ho Rh Ho Rh Ho Rh Ho Rh Ho Rh Th Te Th Te Th Te Th Te Th Te Th Te Th Te Th Te Th Te Th Te Th Te Th Te Th Te Th Te Th Te", "substrate_atoms": 40, "positions_from_the_learned_potential_A": [[0.0, 9.54, 7.48], [1.69, 2.38, 7.74], [0.0, 2.38, 9.97], [1.69, 9.54, 9.88], [0.0, 0.0, 12.38], [1.69, 2.39, 12.38], [0.12, 2.4, 14.7], [1.68, 0.0, 14.82], [6.72, 0.31, 17.21], [1.98, 2.27, 17.1], [0.0, 4.77, 7.48], [1.69, 7.15, 7.74], [0.0, 7.16, 9.97], [1.69, 4.77, 9.88], [0.0, 4.77, 12.38], [1.69, 7.16, 12.38], [6.59, 7.15, 14.91], [1.69, 4.77, 14.85], [0.04, 4.49, 17.28], [1.4, 7.28, 17.1], [3.38, 9.54, 7.48], [5.06, 2.38, 7.74], [3.38, 2.38, 9.97], [5.06, 9.54, 9.88], [3.37, 0.0, 12.38], [5.06, 2.39, 12.38], [3.53, 2.4, 14.91], [5.07, 0.0, 14.76], [3.41, 9.24, 17.2], [4.68, 2.64, 18.24], [3.38, 4.77, 7.48], [5.06, 7.15, 7.74], [3.38, 7.16, 9.97], [5.06, 4.77, 9.88], [3.37, 4.77, 12.38], [5.06, 7.16, 12.38], [3.26, 7.15, 14.7], [5.06, 4.77, 14.79], [3.36, 5.06, 17.27], [5.47, 6.91, 18.25], [2.83, 1.6, 30.59], [6.21, 1.6, 30.92], [5.09, 0.01, 28.14], [3.96, 3.19, 28.08], [2.84, 1.6, 25.44], [6.21, 1.6, 25.44], [5.08, 0.01, 22.79], [3.94, 3.15, 22.8], [2.7, 1.82, 19.85], [6.23, 1.52, 20.12], [5.08, 4.79, 30.59], [1.71, 4.78, 30.92], [0.59, 3.19, 28.14], [6.21, 6.37, 28.08], [5.09, 4.78, 25.44], [1.71, 4.78, 25.44], [0.59, 3.16, 22.8], [6.23, 6.43, 22.8], [5.08, 4.78, 20.27], [1.71, 4.78, 20.17], [0.58, 7.97, 30.59], [3.96, 7.97, 30.92], [2.84, 6.38, 28.14], [1.71, 0.01, 28.08], [0.59, 7.96, 25.44], [3.96, 7.96, 25.44], [2.83, 6.41, 22.8], [1.71, 0.01, 22.71], [0.71, 7.73, 19.85], [3.94, 8.06, 20.12]], "relaxed_positions_A": [[0.0, 9.54, 7.48], [1.69, 2.38, 7.74], [0.0, 2.38, 9.97], [1.69, 9.54, 9.88], [0.0, 0.0, 12.38], [1.69, 2.39, 12.38], [0.12, 2.4, 14.67], [1.69, 0.0, 14.76], [6.74, 0.32, 17.13], [1.98, 2.27, 17.04], [0.0, 4.77, 7.48], [1.69, 7.15, 7.74], [0.0, 7.16, 9.97], [1.69, 4.77, 9.88], [0.0, 4.77, 12.38], [1.69, 7.16, 12.38], [6.58, 7.16, 14.88], [1.69, 4.77, 14.77], [0.04, 4.54, 17.14], [1.4, 7.28, 17.04], [3.38, 9.54, 7.48], [5.06, 2.38, 7.74], [3.38, 2.38, 9.97], [5.06, 9.54, 9.88], [3.37, 0.0, 12.38], [5.06, 2.39, 12.38], [3.54, 2.38, 14.87], [5.06, 0.0, 14.75], [3.39, 9.23, 17.13], [4.7, 2.63, 18.18], [3.38, 4.77, 7.48], [5.06, 7.15, 7.74], [3.38, 7.16, 9.97], [5.06, 4.77, 9.88], [3.37, 4.77, 12.38], [5.06, 7.16, 12.38], [3.26, 7.15, 14.67], [5.06, 4.77, 14.75], [3.35, 5.01, 17.14], [5.43, 6.92, 18.18], [2.81, 1.6, 30.57], [6.19, 1.6, 30.9], [5.07, 0.01, 28.12], [3.94, 3.19, 28.06], [2.82, 1.6, 25.41], [6.2, 1.6, 25.41], [5.07, 0.01, 22.68], [3.94, 3.17, 22.77], [2.73, 1.76, 19.75], [6.24, 1.5, 20.08], [5.06, 4.78, 30.57], [1.69, 4.78, 30.9], [0.57, 3.19, 28.12], [6.19, 6.37, 28.06], [5.07, 4.78, 25.41], [1.7, 4.78, 25.41], [0.57, 3.18, 22.71], [6.2, 6.39, 22.77], [5.07, 4.78, 20.09], [1.7, 4.78, 20.08], [0.56, 7.97, 30.57], [3.94, 7.96, 30.9], [2.82, 6.37, 28.12], [1.69, 0.01, 28.06], [0.57, 7.96, 25.41], [3.95, 7.96, 25.41], [2.82, 6.38, 22.71], [1.7, 0.01, 22.73], [0.67, 7.79, 19.75], [3.91, 8.06, 20.08]], "largest_force_eV_per_A": 0.07}, "run_times": ["structure search with the learned potential PET-MAD and D3 (70 atoms): 89 s on 16 vCPUs (AMD EPYC).", "r²SCAN+rVV10 relaxation of a slab in our DFT code, 3 runs (30 to 70 atoms): 39 to 367 s each on 16 vCPUs (Intel Xeon).", "r²SCAN+rVV10 single point of a slab in our DFT code, 3 runs (30 to 70 atoms): 42 to 486 s each on 16 vCPUs (Intel Xeon)."]}